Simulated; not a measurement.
{"formula": "RbAgCeF6", "space_group": "P312", "property": "spin–orbit splittings at the band edges", "method": {"name": "r²SCAN with spin–orbit coupling", "program": "dft", "known_error": "In our tests on 11 semiconductors with no atom heavier than tellurium, r²SCAN's split-off energies were typically 5% under the measured ones (in Carrier and Wei, arXiv:cond-mat/0403409), while its gaps are usually too narrow, and its spin splittings have had only one test against measurement (Sakano et al., arXiv:1205.3005)."}, "notes": ["The bands, and so the gap, were made self-consistent with spin–orbit coupling, with no atom moved.", "Coordinates of k are in the reciprocal axes of the conventional cell.", "The remaining notes are on the crystal's structure and ground state.", "r²SCAN puts Cu's and Ag's filled d levels too high, so such a compound's gap is typically 1 to 2 eV too narrow, and can close."], "structure": {"cell": {"a": 6.191, "c": 5.795}, "sites": [["Rb", "1a", 0, 0, 0], ["Ag", "1d", "1/3", "2/3", 0.5], ["Ce", "1f", "2/3", "1/3", 0.5], ["F", "6l", 0.3818, 0.0345, 0.7077]], "relaxed_in": "r²SCAN", "starting_structure": "a calculated one from the Alexandria database"}, "values": {"r²SCAN_gap_without_the_coupling_eV": 1.17, "r²SCAN_gap_with_the_coupling_eV": 1.03, "valence_top_at": "near k = (0.32, 0.32, 0.17)", "conduction_bottom_at": "near k = (0, 0, 0.33)", "valence_spin_splitting_meV": 28, "conduction_spin_splitting_meV": 1, "conduction_spin_splitting_coefficient_α_eV_Å": "under 0.05"}, "ground_state": {"method": "r²SCAN", "program": "dft", "energy_above_hull_meV_per_atom": 83, "magnetic_order": "none"}, "notes_on_the_results": {"notes": ["Without the coupling, neither edge is a threefold level that lies clear of the other bands, so no split-off energy is given.", "Spins at the valence edge: the band's two branches lie 28 meV apart, with their spins along [0 0 1]. The edge is a valley away from the k-points at which time reversal makes them meet, so it has no linear coefficient.", "Spins at the conduction edge: the band's two branches lie 1.2 meV apart. The edge lies 0.181 Å⁻¹ from A, where time reversal makes them meet, and under 1 meV lower than the band there. Near A they have no splitting that is linear in k, or one with a coefficient under 0.05 eV Å.", "The remaining notes are on the crystal's structure and ground state.", "The crystal's relaxation began in space group C2 with 9 atoms in the primitive cell, and ended within 0.03 Å of the higher symmetry of space group P312."]}, "run_times": {"this_property": ["r²SCAN+SOC single point with band energies (9 atoms, 60 k-points, with a search for the band edges over many further k-points): 30 s on 16 vCPUs (Intel Xeon)."]}}